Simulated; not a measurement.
{"formula": "V2RhC", "space_group": "R-3m", "property": "Bader charges", "method": {"name": "r²SCAN, with Bader's analysis of the density", "program": "our DFT code", "known_error": "In our tests on over 100 crystals, our DFT code's and VASP's mean charges of an element differed by 0.01 e in the median, and by about 0.3 e at most, in perchlorates, where our DFT code's match a calculation with all the electrons."}, "notes": ["A Bader charge is not an oxidation state: in a salt it's usually smaller, and in an alloy it also counts how the atoms share the space.", "Our own script averages the atoms' charges, and gives any maximum of the density on a bond between two like atoms of a non-metal or metalloid to those atoms.", "Electrons between the atoms, as in an electride, count as an atom's unless the density has a maximum there."], "values": {"mean_charges_e": {"V": 1.32, "Rh": -0.88, "C": -1.76}, "mean_basin_volumes_Å3": {"V": 8.7, "Rh": 18.1, "C": 10.0}}, "structure": {"cell": {"a": 2.848, "c": 19.445}, "sites": [["V", "6c", 0, 0, 0.2248], ["Rh", "3a", 0, 0, 0], ["C", "3b", 0, 0, 0.5]], "relaxed_in": "r²SCAN", "starting_structure": "a calculated one from the Alexandria database"}, "ground_state": {"method": "r²SCAN", "program": "our DFT code", "energy_above_hull_meV_per_atom": 25, "magnetic_order": "none"}, "run_times": {"this_property": ["Our DFT code, r²SCAN single point with Bader charges (4 atoms, 6,125 k-points): 36 s on 4 vCPUs (Intel Xeon)."]}}